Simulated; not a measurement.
{"formula": "Ba2CoPdN", "space_group": "P4/mmm", "property": "plasma frequency and Fermi velocity", "method": {"name": "r²SCAN", "program": "The DFT code and BoltzTraP2 26.3.1", "known_error": "In our tests on 28 metals, its plasma frequencies missed the measured ones by 13% in the median and were mostly too high, most of all in the magnets Fe and FeSn, at 1.7 and 2.6 times the measured."}, "notes": ["BoltzTraP2 interpolated the bands from 406 irreducible k-points. The sums over the Fermi surface are at 300 K, without spin–orbit coupling. The plasma frequency is Drude's, unscreened. All electrons are taken to have one mean free path λ, which isn't calculated. Correlations that make electrons heavier are left out.", "These are the figures of the magnetic order that is given, and can change much with that order.", "The remaining notes are on the crystal's structure and ground state.", "r²SCAN can give a metal moments that are too large, or that the real one lacks, and can choose the wrong order."], "values": {"plasma_frequency_eV": 1.78, "rms_fermi_velocity_1e5_m_per_s": 2.88, "resistivity_times_mean_free_path_1e-16_ohm_m2": 54.9, "lowest_plasma_frequency_eV": 1.52, "highest_plasma_frequency_eV": 2.21, "resistivity_times_mean_free_path_along_best_axis_1e-16_ohm_m2": 28.9, "resistivity_times_mean_free_path_along_worst_axis_1e-16_ohm_m2": 99.9}, "structure": {"cell": {"a": 5.721, "c": 3.559}, "sites": [["Ba", "2e", 0, 0.5, 0.5], ["Co", "1a", 0, 0, 0], ["Pd", "1c", 0.5, 0.5, 0], ["N", "1b", 0, 0, 0.5]], "relaxed_in": "r²SCAN", "starting_structure": "a calculated one from the Alexandria database"}, "ground_state": {"method": "r²SCAN", "program": "dft", "energy_above_hull_meV_per_atom": 60, "magnetic_order": "antiferromagnetic"}, "notes_on_the_results": {"notes": ["The plasma frequency is 1.52 eV in the ab plane and 2.21 along c, with a root mean square of 1.78. On their own k-mesh, these sums have 0.34 states per eV and atom at the Fermi level.", "The resistivity times λ is 99.9 × 10⁻¹⁶ Ω m² in the ab plane and 28.9 along c, with a harmonic mean of 54.9."]}, "run_times": {"this_property": ["r²SCAN single point with band energies, 5 runs (10 atoms, 360 k-points, spin-polarised): from 29 s (bands at 161 k-points) to 56 s (bands at 320 k-points) on 16 vCPUs (AMD EPYC), summing to 3.3 min.", "BoltzTraP2, band interpolation and Boltzmann transport, 3 runs (10 atoms, 8 bands): from 4 s (68 irreducible k-points) to 5 s (406 irreducible k-points) on 4 vCPUs (AMD EPYC), summing to 13 s.", "Together these used 54 vCPU-minutes."]}}